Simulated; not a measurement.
{"formula": "V5CoRu6", "space_group": "Cmmm", "property": "Mössbauer parameters", "of": {"nucleus": "99Ru"}, "method": {"name": "r²SCAN", "program": "dft", "known_error": "In our tests its isomer shifts missed 11 measured ones by 0.06 mm/s on average, of a range of 1.9."}, "notes": ["The parameters are for atoms at rest. Velocities are for the γ ray of 89.4 keV. The coupling is eQVzz, for the excited level's tabulated quadrupole moment Q of +231 mb (Stone, IAEA, INDC(NDS)-0833, 2021). A site's number counts its element's sites in the structure's order.", "The hyperfine field rests on the calculated magnetic order, leaves out its orbital and dipolar parts, which can be as large, and isn't given as a value. In our tests on two oxides, with parallel spins, it was 0.9 and 2.9 times the measured one.", "The isomer shift is against Ru metal, from the density at the nucleus by a straight line that is fitted to the measured shifts of 11 sites. Four of those are complex ions, which we calculated in salts of our own choice. We haven't compared this nucleus's calculated couplings with measured ones.", "The gradients are those of the magnetic state, whose order, uneven filling of the orbitals or slight distortion can give a site a gradient or an asymmetry that the structure's symmetry forbids.", "The remaining notes are on the crystal's structure and ground state.", "r²SCAN puts the magnetic metals Cr, Fe and Co too low in energy beside many of their compounds, so one that has been made can seem unstable, most of all where that element is among its competing phases.", "r²SCAN can give a metal moments that are too large, or that the real one lacks, and can choose the wrong order."], "values": {"sites": {"Ru1": {"isomer_shift_mm_per_s": 0.03, "quadrupole_coupling_mm_per_s": 0.24, "Vzz_1e21_V_per_m2": 3.06, "asymmetry": 0.26, "Vzz_axis": "along b", "contact_hyperfine_field_T": null}, "Ru2": {"isomer_shift_mm_per_s": 0.04, "quadrupole_coupling_mm_per_s": -0.09, "Vzz_1e21_V_per_m2": -1.16, "asymmetry": 0.36, "Vzz_axis": "towards a neighbouring Co", "contact_hyperfine_field_T": null}}, "mean_isomer_shift_mm_per_s": 0.04}, "structure": {"cell": {"a": 4.227, "b": 12.644, "c": 5.96}, "sites": [["V", "2a", 0, 0, 0], ["V", "4i", 0, 0.3332, 0], ["V", "4j", 0, 0.3402, 0.5], ["Co", "2d", 0, 0, 0.5], ["Ru", "4l", 0, 0.5, 0.2469], ["Ru", "8n", 0, 0.1702, 0.2515]], "relaxed_in": "r²SCAN", "starting_structure": "a calculated one from the Alexandria database"}, "ground_state": {"method": "r²SCAN", "program": "dft", "energy_above_hull_meV_per_atom": 29, "magnetic_order": "ferrimagnetic"}, "notes_on_the_results": {"notes": ["At Ru1 the calculation gives a contact hyperfine field of −10.0 T, counted as positive along the crystal's net spin moment.", "At Ru2 the calculation gives a contact hyperfine field of −1.5 T, counted as positive along the crystal's net spin moment.", "By Löwdin's projections, Ru1's d orbitals hold 7.37 electrons, and dxy + dx²−y² − (dxz + dyz)/2 − dz² is +0.04, with z along the axis of Vzz; Ru2's d orbitals hold 7.35 electrons, and dxy + dx²−y² − (dxz + dyz)/2 − dz² is −0.01, with z along the axis of Vzz. These counts move charge from anions to cations, so they compare only between sites with like neighbours, and to about 0.03 electron. A positive imbalance makes Vzz more positive, but uneven p orbitals, which aren't counted, often outweigh it."]}, "run_times": {"this_property": ["r²SCAN single point with electric field gradients, 2 runs (12 atoms, spin-polarised): 67 s (540 k-points) and 2.1 min (1,200 k-points) on 16 vCPUs (Intel Xeon).", "r²SCAN single point (12 atoms, 540 k-points, spin-polarised): 31 s on 16 vCPUs (AMD EPYC).", "Together these used 60 vCPU-minutes."]}}